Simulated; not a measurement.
{"step": "SiH3N(CH3)2* → SiH2N(CH3)2* + H*", "covered_by": "O*, 16 in the cell, or 12.9 a nm²", "face": "tetragonal WSi₂(112)", "about": "Part of a network of reactions for the thermal atomic layer deposition of WSi2 on itself. The slab was cut from the crystal at rev-vdW-DF2's lattice (a = 3.226, c = 7.858 Å), and is 8.4 Å thick, with its lowest 57% of atoms held and Si outermost. In rev-vdW-DF2 it had the lowest surface energy of 19 endings of 9 low-index faces that aren't polar, each in its smallest cell, at chemical potentials midway between those of the film's equilibria with its two neighbouring solids. In rev-vdW-DF2's tests of this slab with Cl, CO and an adatom, a finer k-mesh than the energies' moved an energy of adsorption by up to 0.005 eV (0.3%), a wider cell (where the site was the same) by 0.04 eV (2.4%), and more held layers by 0.09 eV (5.5%), where the percentages are of those energies' mean size. Its outer atoms shift off their symmetric places, in patterns that lie within 0.02 eV a cell of one another. The film is taken to be this form of the crystal, though it may grow in another, or be amorphous.", "method": "Plane-wave PAW DFT in our DFT code. rev-vdW-DF2 made the structures and vibrations, from starts that learned potentials proposed, and r²SCAN+rVV10, optB88-vdW and RPBE are single points on those structures. optB88-vdW is close kin to rev-vdW-DF2, so their agreement shows little. RPBE has no dispersion, so it binds large fragments too weakly, to the slab and to each other. A star marks what is adsorbed. Energies are electronic, with no zero-point energy unless they say so. PET-MAD ran with D3 dispersion. The slab is W24Si60, with its lowest 48 atoms held, in a cell of 1.24 nm² by 25 Å, with a dipole correction. Its k-mesh is 2×2 shifted for structures and 3×3 for energies, which are extrapolated from a Gaussian smearing of 0.2 eV. Each energy had a search for lower electronic states. rev-vdW-DF2's also tested for a magnet, and the other methods have spin only where it found one. In a bond or a structure the slab's atoms are marked (s) and the layer's (l), and z is from the slab's highest atom under the layer alone. Atoms count as bonded within 1.22 times the sum of their covalent radii plus 0.1 Å, and hollows of different stacking aren't told apart. Wavenumbers are with the slab held still, so by the reduced mass the stretch of a bond to one of its atoms is too low, by up to about half where that atom is much the lighter. The layer is held still too, so the stretch of a heavy atom's bond to one of its light atoms can be several times too low. The layer's copies are spectators, and whatever the equation names is added to them. Every structure has that same count, which stay whole on the slab but are arranged anew, and its energy is taken against the layer alone, as its own search arranged it, which needn't be the lowest way. What is added can squeeze the spectators into the rest of a small cell, which can cost more than on a wide face at this coverage. Only a metal atom that is added, bare or in a complex, may bond to spectators, and not if one of its ligands is their like. Any other bond to one counts as another species, and so as another step. Whether such a layer would form, or last at a process's temperature, isn't tested here. Each reactant and product is at its lowest found, in a cell of its own with the whole layer. But SiH3N(CH3)2* was sought by landing the free molecule, so a lower form may lie behind a barrier. A path may pass through such a form, and the values still count from the given one.", "the_layer_alone_in_rev-vdW-DF2": {"copies_by_their_bonds": {"O to 2 Si": 12, "O to 2 Si and 1 W": 3, "O to 1 Si and 1 W": 1}, "copies_under_a_slab_atom": 3, "it_rebuilds_the_face": "It moves atoms of the slab by up to about 1.7 Å."}, "search": "The learned potential PET-MAD began 18 scans and 40 guesses with the bonds half made, tried tops in 112 further arrangements of the spectators, and refined the lowest. DFT tried 1 of its lowest paths, and a lower one may exist. Moves between sites, of the spectators too, are taken to be faster than the step.", "known_errors": ["Against 15 barriers of small molecules on Ru, Rh, Ir and NiAl, derived from measurements (three are those of functionals that match molecular beams, one of them RPBE), the mean absolute error was 0.41 eV (46% of the mean size) in rev-vdW-DF2, 0.50 (55%) in r²SCAN+rVV10, 0.35 (39%) in optB88-vdW and 0.16 (18%) in RPBE. On average rev-vdW-DF2 put the 7 from the gas 0.56 eV (77%) too low, the 5 splittings on the surface 0.29 eV (31%) too low and the 3 recombinations 0.28 eV (22%) too high. In rev-vdW-DF2, 29 differences between them of over 0.2 eV (0.87 on average) were 58% off, and 86% had the right sign. So rev-vdW-DF2 missed our pass mark (0.2 eV and 25%, with differences under 50% off and 85% right in sign). RPBE met it. Trends between faces are barely tested. No measured case had a halogen, a precursor or a large ligand, or was on Mo or a silicide.", "That check is of clean faces. Among spectators only two values were checked, water's binding among O on Ru and CO's barrier to burning among O on Rh (with 0.44 of a layer, against the measured 0.5), and the mean absolute error was 0.18 eV (20% of the mean size) in rev-vdW-DF2, 0.33 (37%) in r²SCAN+rVV10, 0.18 (21%) in optB88-vdW and 0.27 (30%) in RPBE. These are too few for a pass.", "A lower arrangement may exist. A fragment that is no step's reactant has seldom had such a start.", "Of 161 random states and tops on covered faces, a search twice as long from another seed found one lower by over 0.1 eV for 29 (18%), by 1.12 eV at most, and only a higher one for 25. It found one for 1 of the 2 that had none.", "In 14 random cases with no spin in the narrower cells, VASP's r²SCAN+rVV10 gave the saddles' heights over their two ends within 0.008 eV of this program's on average (1.0% of their mean size), and 0.04 eV at worst."], "outcome": "The top is a saddle that was converged on DFT's forces, with a negative curvature along its mode. DFT relaxations from its two sides gave the structures before and after it. Those could stop at 0.05 eV/Å, so either may be a shelf and no true minimum.", "top_above_the_reactants_eV": {"covered": {"rev-vdW-DF2": 1.3, "r²SCAN+rVV10": 1.37, "optB88-vdW": 1.35, "RPBE": 1.43, "range": "0.13 eV, 10% of their mean size (0.07 eV without RPBE)"}, "clean": {"rev-vdW-DF2": 0.35, "r²SCAN+rVV10": 0.39, "optB88-vdW": 0.41, "RPBE": 0.39}}, "top_above_the_free_molecule_eV": {"covered": {"rev-vdW-DF2": -0.17, "r²SCAN+rVV10": -0.28, "optB88-vdW": -0.28, "RPBE": 1.29, "range": "1.57 eV, 311% of their mean size (0.11 eV without RPBE)", "signs": "differ, but only by RPBE's"}, "clean": {"rev-vdW-DF2": -0.96, "r²SCAN+rVV10": -1.04, "optB88-vdW": -0.92, "RPBE": 0.15}}, "rise_of_the_top_from_the_clean_face_eV": {"rev-vdW-DF2": 0.79, "r²SCAN+rVV10": 0.75, "optB88-vdW": 0.64, "RPBE": 1.14, "range": "0.50 eV, 60% of their mean size (0.15 eV without RPBE)", "signs": "agree"}, "rates": {"about": "By transition-state theory, at kT/h over the highest in free energy of the top and the two sides, with no tunnelling, diffusion or count of equivalent paths. Where two fragments meet, a constant is per site, and is to be multiplied by both coverages. The adsorbate's atoms vibrate harmonically on a rigid slab, with imaginary modes and those under 50 cm⁻¹ raised to that, which understates the entropy of what is loosely bound. They leave out the layer's own vibrations and the entropy of its arrangements. The products apart have no energy here, so no rise to them is counted.", "°C": [200, 300, 400], "forward": {"rev-vdW-DF2_zero_point_change_to_the_top_eV": -0.08, "rev-vdW-DF2_prefactor_over_the_top_at_300_°C_per_s": "3.0e+12", "log10_rate_constant_per_s": {"rev-vdW-DF2": [-0.6, 1.7, 3.4], "r²SCAN+rVV10": [-1.2, 1.2, 2.9], "optB88-vdW": [-1.1, 1.3, 3.0], "RPBE": [-1.9, 0.6, 2.4], "range": [1.3, 1.1, 1.0], "range_without_RPBE": [0.6, 0.5, 0.5]}}, "from_the_gas": {"about": "Of an ideal gas that is trapped at every collision, and then either leaves or takes this step, on 15 sites a nm². It assumes a free way to where the path begins, which may be a ready hole in the layer, so the real chance may be orders of magnitude lower.", "collisions_per_site_and_s_at_10_Pa": [9300.0, 8500.0, 7800.0], "log10_chance_per_collision_if_the_way_in_is_free": {"rev-vdW-DF2": [-5.2, -5.3, -5.4], "r²SCAN+rVV10": [-4.0, -4.3, -4.5], "optB88-vdW": [-4.1, -4.4, -4.6], "RPBE": [-20.7, -18.1, -16.3], "range": [16.7, 13.8, 11.8], "range_without_RPBE": [1.2, 1.0, 0.9]}}}, "in_rev-vdW-DF2": {"apart": {"SiH3N(CH3)2*": "N to 1 Si", "H*": "H to 1 W"}, "along_the_path": {"before": {"eV_against_the_top_on_the_structures_mesh": -1.05, "parting_Si10–H12_Å": 1.49, "bonded": "N to 1 Si"}, "top": {"eV_against_the_top_on_the_structures_mesh": 0.0, "parting_Si10–H12_Å": 2.04, "bonded": "N to 1 Si; Si to 1 Si; H to 1 Si"}, "after": {"eV_against_the_top_on_the_structures_mesh": -1.11, "parting_Si10–H12_Å": 2.85, "bonded": "N to 1 Si; Si to 1 Si; H to 2 Si and 1 W"}}, "at_the_top": {"bonds_to_the_slab_Å": {"N5–Si(s)": [1.98], "Si10–Si(s)": [2.67], "H12–Si(s)": [1.59]}, "own_bonds_Å": {"C1–N5": 1.51, "N5–C6": 1.51, "N5–Si10": 1.91, "Si10–H11": 1.49, "Si10–H13": 1.5}, "bader_charge_e": -0.42, "bader_charges_e": {"C1": 0.26, "N5": -1.48, "C6": 0.24, "Si10": 1.98}, "work_function_eV": {"the_layer_alone": 5.9, "with_it": 4.79}, "wavenumbers_cm-1": "1116i 115 122 142 210 225 259 269 317 338 370 431 490 590 693 729 805 841 913 960 1083 1089 1161 1192 1387 1416 1436 1441 1455 1466 1695 2108 2168 2958 2964 3037 3041 3079 3092", "to_the_nearest_spectators_Å": ["H9–O(l) 2.27", "N5–O(l) 2.70", "N5–O(l) 2.79"], "structure_Å": "C1 0.00 0.00 2.66; H2 0.34 -0.95 2.25; H3 0.34 0.07 3.71; H4 -1.10 0.06 2.62; N5 0.59 1.16 1.89; C6 0.23 2.40 2.67; H7 -0.86 2.52 2.68; H8 0.61 2.30 3.70; H9 0.70 3.28 2.21; Si10 2.49 1.02 1.88; H11 2.78 -0.11 2.80; H12 3.16 0.30 0.10; H13 2.88 2.30 2.57; Si(s) -0.28 1.28 0.11; Si(s) 3.95 1.63 -0.27; O(l) 1.43 4.81 0.70; O(l) -1.84 1.43 0.75; O(l) -0.33 -0.42 -0.22"}}, "doubts": ["The barrier to getting through the layer from the gas has no estimate here, and may be what limits this step."], "notes_on_the_results": {"doubts": ["SiH3N(CH3)2*, with the layer, moves an atom of the slab by about 1.68 Å, so it doesn't simply lie on the face as that was cut.", "H*, with the layer, moves an atom of the slab by about 1.67 Å, so it doesn't simply lie on the face as that was cut.", "The top, with the layer, moves an atom of the slab by about 1.68 Å, so it doesn't simply lie on the face as that was cut."]}, "run_times": ["a search for a fragment's layers with the learned potential PET-MAD (113 atoms): 4,256 s on 16 vCPUs (AMD EPYC).", "anneals by molecular dynamics, and relaxations with a learned potential, and not DFT (100 atoms): 118 s on one shared H100.", "relaxations with a learned potential, and not DFT (100 atoms): 2 s on one shared H100.", "rev-vdW-DF2 relaxation of a slab in our DFT code, 3 runs (100 atoms): 58 to 137 s each on 16 vCPUs (AMD EPYC).", "rev-vdW-DF2 single point on a slab in our DFT code, with a search for lower electronic states, 3 runs (100 to 113 atoms): 46 to 356 s each on 16 vCPUs (AMD EPYC, Intel Xeon).", "a search for a fragment's poses with the learned potential PET-MAD (97 atoms): 691 s on 16 vCPUs (Intel Xeon).", "a search for a step's saddles with the learned potential PET-MAD, 2 runs (97 to 113 atoms): 1,569 to 2,857 s each on 16 vCPUs (AMD EPYC).", "a search for a fragment's poses among spectators with the learned potential PET-MAD (113 atoms): 1,903 s on 16 vCPUs (Intel Xeon).", "rev-vdW-DF2 search for a saddle and its ends in our DFT code, with the learned potential PET-MAD choosing the steps (113 atoms): 544 s on 16 vCPUs (AMD EPYC).", "r²SCAN+rVV10 single point on a slab in our DFT code, with a search for lower electronic states, 2 runs (100 to 113 atoms): 146 to 195 s each on 16 vCPUs (AMD EPYC, Intel Xeon).", "optB88-vdW single point on a slab in our DFT code, with a search for lower electronic states, 2 runs (100 to 113 atoms): 60 to 134 s each on 16 vCPUs (AMD EPYC, Intel Xeon).", "RPBE single point on a slab in our DFT code, with a search for lower electronic states, 2 runs (100 to 113 atoms): 40 to 41 s each on 16 vCPUs (AMD EPYC).", "rev-vdW-DF2 force constants of an adsorbate by finite differences in our DFT code, 3 runs (113 atoms): 401 to 483 s each on 16 vCPUs (AMD EPYC, Intel Xeon)."]}